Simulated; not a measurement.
{"formula": "Ca2ZnRhO6", "space_group": "P2_1/c", "property": "magnetic ordering temperature, exchange couplings and magnons", "method": {"name": "r²SCAN fit to collinear orders' energies, with a classical Monte Carlo", "program": "The DFT code and UppASD 6.0.2", "known_error": "On insulators in our tests, it came within a quarter of the measured ordering temperature for 8 of 17, and was mostly too high."}, "notes": ["These values belong to the calculated collinear order, which may well not be the real one, and another order would have others.", "The couplings are from the energies of collinear orders, with the relaxed crystal held. 18 runs were made, in cells of up to 40 atoms. The k-meshes have 45 to 90 points.", "The Curie–Weiss temperature is much rougher than an ordering temperature, and can have the wrong sign where couplings compete.", "A coupling's neighbours are the number of such pairs that an atom of its first site has, on average.", "With the same couplings, quantum spins S would have mean-field and Curie–Weiss temperatures (S + 1)/S times as large as these classical ones.", "The remaining notes are on the crystal's structure and ground state.", "r²SCAN can choose the wrong magnetic order, or give one to a crystal that really has none."], "caution": "Some of these results are doubtful; see the notes after them.", "values": {"neel_temperature_K": null, "mean_field_temperature_K": 34, "curie_weiss_temperature_K": -83, "model_keeps_the_order": null, "magnon_bandwidth_meV": null, "mean_spins_with_what_they_induce_μB": {"Rh": 3.0}, "chief_couplings": [{"pair": "Rh–Rh", "distance_Å": 5.37, "neighbours": 2, "spins": "opposed", "J_meV": -1.06}, {"pair": "Rh–Rh", "distance_Å": 5.43, "neighbours": 4, "spins": "half opposed", "J_meV": -1.76}, {"pair": "Rh–Rh", "distance_Å": 5.43, "neighbours": 4, "spins": "half opposed", "J_meV": -1.4}, {"pair": "Rh–Rh", "distance_Å": 5.58, "neighbours": 2, "spins": "opposed", "J_meV": -3.37}]}, "structure": {"cell": {"a": 5.368, "b": 5.578, "c": 9.321, "beta": 125.13}, "sites": [["Ca", "4e", 0.2342, 0.0614, 0.7487], ["Zn", "2a", 0, 0, 0], ["Rh", "2d", 0.5, 0, 0.5], ["O", "4e", 0.1618, 0.1919, 0.4534], ["O", "4e", 0.2613, 0.7124, 0.4489], ["O", "4e", 0.3515, 0.0286, 0.2568]], "relaxed_in": "r²SCAN", "starting_structure": "a calculated one from the Alexandria database"}, "ground_state": {"method": "r²SCAN", "program": "dft", "energy_above_hull_meV_per_atom": 44, "magnetic_order": "antiferromagnetic"}, "notes_on_the_results": {"notes": ["They are fitted to E = −Σ J e·e over pairs of unit vectors, so a positive J favours parallel spins. There are 7 couplings, out to 9.3 Å, which take in those of longer bonds. Of the couplings, 3 are too small to tell from none, and taken as none. The fit has no separate term for 3 bonds within that reach, the shortest at 7.74 Å, so their couplings are either missing or taken in by others. The fit misses the energies by 0.65 meV per spin, where those energies span 16 meV per spin. So large a misfit could hide weak couplings that matter, so the results are rough.", "All of one atom's couplings add up to: Rh +8.85 meV. In such a sum each counts as positive where it favours this order. In the model, parallel spins lie 15 meV per spin above this order, with the structure held.", "Cooled in UppASD, the model ends in a spiral or canted state, 0.02 meV per spin below this order. That gain is 0.4% of the cooled state's energy. In that state the Rh–Rh pairs at 5.43 Å that are parallel in this order have a mean cosine of +0.50, and the Rh–Rh pairs at 5.43 Å that are opposed in this order have a mean cosine of −0.50. The gain is under twice what the fit misses its own energies by, so it doesn't show which state is really lower.", "In a classical Monte Carlo (UppASD) the cooled state orders at 9.9 K, against 34 K in mean field. Since that state isn't the collinear order that was calculated, only the mean-field figure, which is nearly the same for both, is given as a value. In one direction the order has next to no stiffness, so the Monte Carlo's figure depends much on the shape of the sample that was simulated, and isn't given as a value.", "The remaining notes are on the crystal's structure and ground state.", "Without a U, the gap in r²SCAN of a compound with moments on an open d shell can be several times too narrow.", "The ground state leaves out spin–orbit coupling, which is strong on Rh, and can change or remove the moments, and with them the order and any gap."]}, "run_times": {"this_property": ["r²SCAN single point, 18 runs (spin-polarised): from 11 s (20 atoms, 90 k-points) to 28 s (40 atoms, 45 k-points) on 16 vCPUs (AMD EPYC), summing to 6.2 min.", "UppASD, classical Heisenberg Monte Carlo temperature scan with the model's ground state and spin waves (4 spins and 24 couplings per cell, supercells of some thousands of spins): 5.2 min on 16 vCPUs (AMD EPYC).", "Together these used 3.0 vCPU-hours."]}}